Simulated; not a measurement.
{"formula": "BaSrSnGe", "space_group": "Amm2", "property": "electric field gradients and quadrupole couplings", "method": {"name": "r²SCAN", "program": "dft", "known_error": "In our tests on 74 crystals, 83 quadrupole couplings of various elements lay typically 10% from the measured ones, and within 25% four times in five, though small ones can be far off."}, "notes": ["The gradients are for atoms at rest. Vzz is the tensor's principal value of largest size. A coupling is the size of eQVzz/h, for the isotope's tabulated quadrupole moment Q (Stone, IAEA, INDC(NDS)-0833, 2021).", "Spin–orbit coupling is left out, which can move the gradients at and beside Sn. In our tests it moved some heavy elements' by next to nothing, and Bi's in Bi₂Se₃ by over half."], "caution": "Some of these results are doubtful; see the notes after them.", "structure": {"cell": {"a": 4.424, "b": 5.095, "c": 12.191}, "sites": [["Ba", "2a", 0, 0, 0], ["Sr", "2b", 0.5, 0, 0.2706], ["Sn", "2a", 0, 0, 0.7088], ["Ge", "2b", 0.5, 0, 0.5667]], "relaxed_in": "r²SCAN", "starting_structure": "a calculated one from the Alexandria database"}, "values": {"sites": {"Ba": {"Vzz_1e21_V_per_m2": 1.06, "asymmetry": 0.72, "Vzz_axis": "along c (towards a neighbouring Sn)", "isotope": "137Ba", "quadrupole_coupling_size_MHz": 6.02, "highest_NQR_line_MHz": 3.26}, "Sr": {"Vzz_1e21_V_per_m2": 2.89, "asymmetry": 0.98, "isotope": "87Sr", "quadrupole_coupling_size_MHz": 21.3, "highest_NQR_line_MHz": 3.26}, "Sn": {"Vzz_1e21_V_per_m2": -18.6, "asymmetry": 0.76}, "Ge": {"Vzz_1e21_V_per_m2": -12.6, "asymmetry": 0.44, "isotope": "73Ge", "quadrupole_coupling_size_MHz": 59.5, "highest_NQR_line_MHz": 9.75}}}, "ground_state": {"method": "r²SCAN", "program": "dft", "energy_above_hull_meV_per_atom": 36, "magnetic_order": "none"}, "notes_on_the_results": {"notes": ["At Sr, Sn and Ge, a coarser mesh of k-points may change the gradient by up to a quarter, or by 0.04 × 10²¹ V/m² where it is small.", "Where the asymmetry is near 1, Vzz's sign and axis say little."]}, "run_times": {"this_property": ["r²SCAN single point with electric field gradients, 2 runs (4 atoms): 16 s (2,816 k-points) and 32 s (7,448 k-points) on 16 vCPUs (AMD EPYC)."]}}